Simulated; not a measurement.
{"formula": "InP", "crystal": "InP", "space_group": "F-43m", "property": "how much a point defect lowers the lattice thermal conductivity", "of": {"defect": "Cu between the atoms", "charge": 1, "unpaired_electrons": 0, "masses_amu": {"Cu": 63.5}, "1e20_per_cm3_as_percent_of_the_atoms": 0.26}, "series": ["Defects between the atoms in InP, at a charge of +1, as scatterers of heat", "Cu between the atoms in InP, at each charge, as a scatterer of heat", "Cu between the atoms in different crystals, at a charge of +1, as a scatterer of heat"], "method": {"programs": "VASP 6.6.1 for the forces, phono3py 4.13 for three-phonon scattering and the Boltzmann equation, FourPhonon 1.3 for four-phonon scattering, and our own scripts for the sum over the three lowest branches, isotope scattering (by Tamura's formula), relaxations, force constants and T-matrix", "steps": ["The defect's spin and starting structure were taken from a separate search of ours in VASP, among several structures. By that search's energies in r²SCAN+rVV10, set against HSE06's band edges, this is its stable charge for Fermi levels from 0 to 1.41 eV above the valence-band top, in a gap of 1.42 eV.", "It was relaxed in r²SCAN in supercells of 64 and 216 sites, and from r²SCAN's structure in HSE06 and in PBEsol in 64, each at that method's own lattice constants, in a uniform background charge. Since one k-point can distort a defect in the small supercell, r²SCAN relaxed it there with 4 symmetric ones, and the force that one alone then leaves was taken out of the other two methods' relaxations. Its distances and stretching constants are given for the large supercell in r²SCAN, and for the small one in the other two.", "In each of those, force constants were calculated for the guest and its first neighbours, and for any far-moved or spin-bearing atoms and their neighbours, by moves of ±0.02 Å, with symmetry used for equivalent atoms. In r²SCAN's small supercell that was done for the nearest 15 atoms, out to about the second neighbours, and every method takes the outer ones' part from there. HSE06 and PBEsol take the change from the small supercell to the large one from r²SCAN. Further out, to about 12 Å, the change in the force constants comes from the defect's strain and the pure crystal's third-order constants.", "Each phonon's rate of scattering is the T-matrix's, which holds to all orders for one defect in an endless crystal (after Mingo and others, 2010). It's averaged over the defect's orientations, multiplied by the concentration, and added to the phonon's other rates. A rate that is given for a frequency is a weighted mean over the phonons within about 12% of it, each scaled to it as the fourth power (or within about 20% and as the square, for the pure crystal's). So near a sharp resonance it can be far from the rate at that very frequency. Mass and bonds interfere, so their separate parts don't add up to the whole. A resonance here is a frequency at which one scattering channel's phase shift rises through an odd multiple of π/2, where that channel scatters as strongly as it can. It may be sharp or very broad, and is counted only if the shift goes on by at least 0.1π before it falls back. The shifts are found with the crystal's spectrum smoothed over about 0.2% of its highest frequency, so a resonance that needs a sharper feature of that spectrum, such as a flat band's edge, isn't counted. In 200 tests on coarser grids of frequencies and wavevectors, 96% gave the same result within 3%. In the others the lowest resonance moved by up to 60%, or was found on only one grid.", "The pure crystal was relaxed in each method, at 0 K and with no thermal expansion. HSE06's was relaxed in r²SCAN with the hybrid's change in the forces and stress added, as found in a supercell of 64 atoms.", "Its harmonic force constants come from moving each atom by ±0.02 Å, in r²SCAN in a supercell of 216 atoms. HSE06's and PBEsol's are those, plus the method's own difference from r²SCAN in 64 atoms. Each supercell has one k-point, away from Γ, and a cutoff of 420 eV. The host's In has its d shell in the PAW core. The dipoles' long-range part has VASP's Born charges in PBEsol, and the electronic permittivity in r²SCAN from our DFT code. It's multiplied by 1.01 in HSE06 and 0.87 in PBEsol, as fitted to their distant force constants.", "Its third- and fourth-order constants were fitted to the forces in small, randomly shaken supercells, in r²SCAN and in PBEsol. HSE06 has no fit of its own. It takes r²SCAN's, with the third order multiplied by 1.04, the ratio of the two methods' cubic forces in one shaken supercell.", "The conductivity is the lattice's alone, with three-phonon, four-phonon and natural isotope scattering, and is a mean over directions unless one is named. Relaxation times were summed over a mesh of 29,791 wavevectors, except in the three lowest branches, which our own script summed over 6,000 distinct ones that crowd towards Γ. There the three- and four-phonon rates are interpolated, with the three-phonon ones near Γ calculated on meshes two and four times as fine. For longer waves than were calculated, both are taken to fall as the square of the frequency. What the full solution of the Boltzmann equation adds to the relaxation times' result was taken from a mesh of 9,261 wavevectors, and the tunnelling between branches was added."], "known_error": "This method missed our pass mark against measurements at 300 K. For 11 impurities that give few free carriers, r²SCAN's added thermal resistivity is typically off by a factor of 1.6, either way, where the mark was 1.5. The worst three are off by 2.5 to 3, and the conductivity itself typically by 22%. Of 21 pairs of their samples that differ clearly, 15 are in the right order. A twelfth impurity gave no result. No interstitial is in that check. It's much worse for dopants that give free carriers. For five in Si, 3C-SiC and GaN, the measured added resistivity is typically four times r²SCAN's, and can be far more, probably because the carriers' own scattering is left out. So these values aren't those of a crystal with that many free carriers. The change in the force constants is cut off beyond the nearest atoms, in every method alike. Against r²SCAN's own forces for a frozen sound wave, on ten dopants, that put the bonds' part of the scattering off by about 10% in the middle of the acoustic band, and by a typical factor of 1.5 (2.7 at worst) at the lowest frequencies tested, either way. Against published calculations of 12 defects, r²SCAN's added resistivity is within 40% for nine. For three shallow dopants it's about two to four times smaller than theirs, which we haven't explained."}, "results": {"r²SCAN": {"mean_conductivity_at_300_K_without_free_carriers_W_per_m_K": {"pure": 63.4, "1e17 per cm³": 63.1, "1e18 per cm³": 60.4, "1e19 per cm³": 47.6, "1e20 per cm³": 26.0, "1e21 per cm³": 12.5}, "defects_per_cm3_that_lower_it_by": {"a tenth": 2.5e+18, "half": 5.2e+19}, "with_1e20_defects_per_cm3": {"fall_at_300_K_percent": 59, "added_thermal_resistivity_at_300_K_m_K_per_kW": 23, "conductivity_at_300_K_with_part_of_the_scattering_W_per_m_K": {"the change of the bonds alone, as if the guest had no mass": 34.3}, "other_conductivities_W_per_m_K": {"at 200 K": {"pure": 114, "with_defects": 37.1}, "at 400 K": {"pure": 41.8, "with_defects": 20.4}, "at 600 K": {"pure": 23.1, "with_defects": 14.1}, "with boundaries that limit free paths to 20 nm, at 300 K": {"pure": 5.05, "with_defects": 3.91}, "with boundaries that limit free paths to 100 nm, at 300 K": {"pure": 14.2, "with_defects": 8.48}, "with boundaries that limit free paths to 1000 nm, at 300 K": {"pure": 36.9, "with_defects": 15.8}}, "below_which_half_of_the_heat_is_carried_by_relaxation_times_at_300_K": {"frequency_THz": {"pure": 1.5}, "free_path_nm": {"pure": 620}}, "mean_scattering_rates_of_phonons_at_300_K_per_ns": {"0.5 THz": {"by_the_defects": 0.028, "by_their_bonds_alone": 0.0093, "in_the_pure_crystal": 1.2}, "1 THz": {"by_the_defects": 1.2, "by_their_bonds_alone": 0.39, "in_the_pure_crystal": 5.0}, "1.5 THz": {"by_the_defects": 25, "by_their_bonds_alone": 11, "in_the_pure_crystal": 5.9}, "2 THz": {"by_the_defects": 42, "by_their_bonds_alone": 39, "in_the_pure_crystal": 20}}}, "lowest_resonance": {"frequency_THz": 1.3}, "the_guest's_neighbours": [{"to": "3 P", "distance_Å": 2.39, "stretching_constant_eV_per_Å2": 2.2}, {"to": "3 In", "distance_Å": 2.77, "stretching_constant_eV_per_Å2": 1.9}, {"to": "1 P", "distance_Å": 3.3, "stretching_constant_eV_per_Å2": -0.2}], "principal_stiffnesses_against_moving_that_atom_alone_eV_per_Å2": {"Cu": [0.9, 3.6, 3.6]}}, "HSE06": {"mean_conductivity_at_300_K_without_free_carriers_W_per_m_K": {"pure": 70.2, "1e17 per cm³": 69.4, "1e18 per cm³": 64.4, "1e19 per cm³": 48.0, "1e20 per cm³": 28.2, "1e21 per cm³": 13.9}, "defects_per_cm3_that_lower_it_by": {"a tenth": 1.3e+18, "half": 4.2e+19}, "with_1e20_defects_per_cm3": {"fall_at_300_K_percent": 60, "added_thermal_resistivity_at_300_K_m_K_per_kW": 21, "conductivity_at_300_K_with_part_of_the_scattering_W_per_m_K": {"the change of the bonds alone, as if the guest had no mass": 42.3}, "other_conductivities_W_per_m_K": {"at 200 K": {"pure": 124, "with_defects": 40.6}, "at 400 K": {"pure": 46.4, "with_defects": 21.7}, "at 600 K": {"pure": 26.5, "with_defects": 14.8}, "with boundaries that limit free paths to 20 nm, at 300 K": {"pure": 5.17, "with_defects": 3.93}, "with boundaries that limit free paths to 100 nm, at 300 K": {"pure": 14.8, "with_defects": 8.69}, "with boundaries that limit free paths to 1000 nm, at 300 K": {"pure": 39.8, "with_defects": 16.9}}, "below_which_half_of_the_heat_is_carried_by_relaxation_times_at_300_K": {"frequency_THz": {"pure": 1.6}, "free_path_nm": {"pure": 690}}, "mean_scattering_rates_of_phonons_at_300_K_per_ns": {"0.5 THz": {"in_the_pure_crystal": 1.1}, "1 THz": {"in_the_pure_crystal": 4.9}, "1.5 THz": {"in_the_pure_crystal": 4.6}, "2 THz": {"in_the_pure_crystal": 17}}}, "the_guest's_neighbours": [{"to": "1 P", "distance_Å": 2.52, "stretching_constant_eV_per_Å2": 0.8}, {"to": "3 P", "distance_Å": 2.54, "stretching_constant_eV_per_Å2": 0.7}, {"to": "3 In", "distance_Å": 3.03, "stretching_constant_eV_per_Å2": 0.9}, {"to": "3 In", "distance_Å": 3.04, "stretching_constant_eV_per_Å2": 0.9}], "principal_stiffnesses_against_moving_that_atom_alone_eV_per_Å2": {"Cu": [1.1, 1.1, 1.2]}}, "PBEsol": {"mean_conductivity_at_300_K_without_free_carriers_W_per_m_K": {"pure": 52.4, "1e17 per cm³": 52.3, "1e18 per cm³": 50.9, "1e19 per cm³": 42.1, "1e20 per cm³": 22.5, "1e21 per cm³": 9.96}, "defects_per_cm3_that_lower_it_by": {"a tenth": 4e+18, "half": 6.4e+19}, "with_1e20_defects_per_cm3": {"fall_at_300_K_percent": 57, "added_thermal_resistivity_at_300_K_m_K_per_kW": 25, "conductivity_at_300_K_with_part_of_the_scattering_W_per_m_K": {"the change of the bonds alone, as if the guest had no mass": 23.5}, "other_conductivities_W_per_m_K": {"at 200 K": {"pure": 97.6, "with_defects": 31.3}, "at 400 K": {"pure": 34.2, "with_defects": 17.7}, "at 600 K": {"pure": 18.5, "with_defects": 12.1}, "with boundaries that limit free paths to 20 nm, at 300 K": {"pure": 4.65, "with_defects": 3.63}, "with boundaries that limit free paths to 100 nm, at 300 K": {"pure": 12.4, "with_defects": 7.62}, "with boundaries that limit free paths to 1000 nm, at 300 K": {"pure": 30.6, "with_defects": 13.9}}, "below_which_half_of_the_heat_is_carried_by_relaxation_times_at_300_K": {"frequency_THz": {"pure": 1.4}, "free_path_nm": {"pure": 630}}, "mean_scattering_rates_of_phonons_at_300_K_per_ns": {"0.5 THz": {"by_the_defects": 0.05, "by_their_bonds_alone": 0.018}, "1 THz": {"by_the_defects": 2.4, "by_their_bonds_alone": 1.1, "in_the_pure_crystal": 4.5}, "1.5 THz": {"by_the_defects": 36, "by_their_bonds_alone": 39, "in_the_pure_crystal": 9.6}, "2 THz": {"by_the_defects": 45, "by_their_bonds_alone": 43, "in_the_pure_crystal": 27}}}, "lowest_resonance": {"frequency_THz": 0.82}, "the_guest's_neighbours": [{"to": "3 P", "distance_Å": 2.39, "stretching_constant_eV_per_Å2": 2.2}, {"to": "3 In", "distance_Å": 2.79, "stretching_constant_eV_per_Å2": 1.8}, {"to": "1 P", "distance_Å": 3.18, "stretching_constant_eV_per_Å2": -0.4}, {"to": "3 In", "distance_Å": 3.39, "stretching_constant_eV_per_Å2": 0.4}], "principal_stiffnesses_against_moving_that_atom_alone_eV_per_Å2": {"Cu": [0.6, 3.6, 3.6]}}}, "structure": {"host": {"cell_in_Å": {"r²SCAN": {"a": 5.947}, "HSE06": {"a": 5.922}, "PBEsol": {"a": 5.932}}, "sites_in_r²SCAN": [["In", "4a", 0.0, 0.0, 0.0], ["P", "4c", 0.25, 0.25, 0.25]], "starting_structure": "a measured one from the Crystallography Open Database"}, "the_guest's_place_in_r²SCAN_as_fractions_of_the_cell": [0.57, 0.93, 0.931], "nearby_atoms_in_r²SCAN_in_Å_from_the_guest_with_x_along_a_and_y_in_the_plane_of_a_and_b": [["Cu", 0.0, 0.0, 0.0], ["P", 1.05, -1.04, 1.87], ["P", -1.87, -1.04, -1.05], ["P", 1.04, 1.87, -1.05], ["In", -0.43, -2.7, 0.43], ["In", 2.7, 0.43, 0.43], ["In", -0.43, 0.43, -2.7], ["P", -1.91, 1.91, 1.91], ["In", -3.43, 0.43, 0.43], ["In", -0.43, 3.43, 0.43], ["In", -0.43, 0.43, 3.42], ["P", 1.09, -4.08, -1.09], ["P", 4.08, -1.09, -1.09], ["P", 1.09, -1.09, -4.08], ["In", 2.56, -2.56, -2.56]]}, "notes": {"on all the methods": ["These values are for this defect alone, spread at random, with no clusters or precipitates. The higher concentrations may be far more than the crystal can dissolve.", "A charged defect comes with free carriers or with other defects that balance its charge, and their own scattering is left out, as is any heat that carriers conduct. For a shallow dopant, the free carriers can scatter more than the dopant does.", "The charge's pull on the ions is included only within the supercell. In 16 tests in r²SCAN, carrying it on to 11 Å by Coulomb's law typically raised the added resistivity by about 10% (from −4 to +21%), so it's probably a little low here, unless other charges screen that pull. The rates at the lowest frequencies typically rose by half, and at most nearly threefold, while some others fell. In 56 more tests it moved the lowest resonance by over 10% in about a tenth, and at most by a factor of two.", "Spin–orbit coupling is left out.", "In r²SCAN, the added resistivity at 1e20 per cm³ changes by 1.8% without the finest mesh of wavevectors, by relaxation times, and by 0.21% if the second neighbours' own force constants come from the strain alone.", "The pure crystal's own force constants and scattering rates were calculated once beforehand, in 161 core-hours, which the runs below leave out.", "VASP prints its BRMIX warning once in a charged cell's first, rough run, since that starts from neutral atoms' density. That one is harmless."], "on r²SCAN": ["The guest is held so loosely that it would move by 0.22 Å (root mean square) along its softest direction at 300 K, against 0.10 Å in the pure crystal. Harmonic force constants describe that poorly, so these values are rough."], "on HSE06": ["With the effect of 4 symmetric k-points added, as found in r²SCAN, its structure lies 0.050 eV below r²SCAN's, from which it started. Some of that gain would come from relaxing r²SCAN's without changing its form.", "Left free, it lost some of the symmetry of r²SCAN's structure in the small supercell, but gained under 1 meV by that. The single k-point lacks that symmetry too and is the likely cause, so it was relaxed again with the symmetry held, and that is the structure used."], "on PBEsol": ["The guest is held so loosely that it would move by 0.34 Å (root mean square) along its softest direction at 300 K, against 0.11 Å in the pure crystal. Harmonic force constants describe that poorly, so these values are rough."]}, "run_times": ["r²SCAN relaxation in VASP, 5 runs (65 to 217 atoms): 308 to 2,791 s each on 32 vCPUs (AMD EPYC, Intel Xeon).", "r²SCAN relaxation in VASP, 2 runs (65 atoms): 244 to 298 s each on 16 vCPUs (AMD EPYC, Intel Xeon).", "r²SCAN force constants in VASP (65 atoms): 1,447 s on 16 vCPUs (AMD EPYC).", "the change in the force constants, and the supercell's stability, 4 runs: 1 to 2 s each on 4 vCPUs (AMD EPYC, Intel Xeon).", "r²SCAN force constants in VASP, 5 runs (217 atoms): 1,619 to 2,763 s each on 32 vCPUs (AMD EPYC).", "the T-matrix, and the Boltzmann equation in phono3py, 3 runs: 275 to 394 s each on 16 vCPUs (AMD EPYC, Intel Xeon).", "the scattering's phase shifts, for any resonances, 3 runs: 68 to 73 s each on 16 vCPUs (Intel Xeon).", "HSE06 relaxation in VASP, 5 runs (65 atoms): 224 to 1,607 s each on 16 vCPUs (AMD EPYC, Intel Xeon).", "HSE06 force constants in VASP, 2 runs (65 atoms): 1,776 to 2,399 s each on 16 vCPUs (AMD EPYC).", "PBEsol relaxation in VASP (65 atoms): 117 s on 16 vCPUs (Intel Xeon).", "PBEsol force constants in VASP (65 atoms): 383 s on 16 vCPUs (Intel Xeon)."]}